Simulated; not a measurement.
{"formula": "Na2Te", "space_group": "Fm-3m", "property": "an insulator's gap by self-consistent GW, the same whatever the starting functional", "method": {"name": "QSGW, starting from the crystal as relaxed in r²SCAN+rVV10", "program": "VASP 6.6.1; our DFT code", "as_run": ["QSGW, by VASP on top of our DFT code's G₀W₀, on the structure that r²SCAN+rVV10 relaxed in our DFT code, without spin–orbit coupling or phonons. Starting from HSE06, the levels and orbitals are iterated in both G and the screening."], "by_quantity": ["band gap, least direct gap: QSGW"], "in_general": "Quasiparticle self-consistent GW iterates the levels and orbitals until they reproduce themselves, so it doesn't depend on the starting functional. Its screening lacks the attraction between electrons and holes and is too weak, so its gaps were 0.55 eV wider than measured ones on average over 154 crystals (Großmann and colleagues, 2025). Spin–orbit coupling and phonons, which both narrow gaps, are left out. Our DFT code calculates the first step and VASP the further cycles. Our own scripts extrapolate the first step in plane waves and k-points, add the cycles' change, corrected for their coarse mesh, and interpolate onto denser bands."}, "notes": ["QSGW, by VASP on top of our DFT code's G₀W₀, on the structure that r²SCAN+rVV10 relaxed in our DFT code, without spin–orbit coupling or phonons. Starting from HSE06, the levels and orbitals are iterated in both G and the screening.", "Spin–orbit coupling on Te can narrow the gap by tenths of an eV or more where its p or d states form a band edge, above all a degenerate one."], "caution": "Some of these results are doubtful; see the notes after them.", "values": {"band_gap_by_QSGW_in_eV": 4.69, "least_direct_gap_by_QSGW_in_eV": 4.69}, "structure": {"cell": {"a": 7.239}, "sites": [["Na", "8c", 0.25, 0.25, 0.25], ["Te", "4a", 0, 0, 0]], "relaxed_in": "r²SCAN+rVV10", "starting_structure": "a measured one from the Crystallography Open Database"}, "notes_on_the_results": {"notes": ["Band gap by QSGW: 4.69 eV, direct, at Γ. Other k-points, in another valley or along a flat band, lie so near an edge in energy that whether the gap is direct is too close to tell.", "Between the two edge states HSE06 gives a gap of 2.93 eV, one step of GW from it gives 4.11 and QSGW gives 4.69."], "on_the_method": {"caveats": ["The numerical error is about ±0.10 eV, its largest part from the first step's extrapolations."], "uncertainty_of_the_calculation": {"band gap": "0.1 eV"}}}, "run_times": {"this_calculation": ["Our DFT code, G₀W₀@HSE06 quasiparticle energies with their ground state, 2 runs (3 atoms, 232 bands, 100 eV screening cutoff): 29 s (3×3×3 k-mesh) and 50 s (4×4×4 k-mesh) on 4 vCPUs (AMD EPYC).", "Our DFT code, G₀W₀@r²SCAN quasiparticle energies with their ground state, 4 runs (3 atoms, 2×2×2 k-mesh): from 4 s (232 bands, 100 eV screening cutoff) to 4.0 min (1,740 bands, 400 eV screening cutoff) on 4 vCPUs (AMD EPYC), summing to 5.1 min.", "Our DFT code, r²SCAN+rVV10 single point with band energies (3 atoms, 5×5×5 k-mesh, bands at 3 k-points): 2 s on 4 vCPUs (AMD EPYC)."]}}